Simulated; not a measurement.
{"formula": "Pd8AlSn2", "space_group": "Immm", "property": "Mössbauer parameters", "of": {"nucleus": "119Sn"}, "method": {"name": "r²SCAN", "program": "dft", "known_error": "In our tests its isomer shifts missed 27 measured ones by 0.12 mm/s on average, and its splittings were typically a quarter off, and too large for tin(II)."}, "notes": ["The parameters are for atoms at rest. Velocities are for the γ ray of 23.87 keV. The splitting has the sign of eQVzz, for the excited level's tabulated quadrupole moment Q of −132 mb (Stone, IAEA, INDC(NDS)-0833, 2021).", "The isomer shift is against CaSnO₃ or SnO₂, from the density at the nucleus by a straight line that is fitted to the measured shifts of 27 sites. How well it ranks similar crystals hasn't been tested.", "Spin–orbit coupling is left out, which can move the gradients at and beside Sn. In our tests it moved some heavy elements' by next to nothing, and Bi's in Bi₂Se₃ by over half."], "structure": {"cell": {"a": 4.1, "b": 7.33, "c": 11.882}, "sites": [["Pd", "4g", 0, 0.2901, 0], ["Pd", "4i", 0, 0, 0.1437], ["Pd", "8l", 0, 0.2379, 0.341], ["Al", "2b", 0, 0.5, 0.5], ["Sn", "4j", 0.5, 0, 0.3182]], "relaxed_in": "r²SCAN", "starting_structure": "a calculated one from the Alexandria database"}, "values": {"sites": {"Sn": {"isomer_shift_mm_per_s": 1.56, "quadrupole_splitting_mm_per_s": 0.35, "Vzz_1e21_V_per_m2": -4.19, "asymmetry": 0.02, "Vzz_axis": "along b"}}}, "ground_state": {"method": "r²SCAN", "program": "dft", "energy_above_hull_meV_per_atom": 58, "magnetic_order": "none"}, "notes_on_the_results": {"notes": ["At Sn, a coarser mesh of k-points changes the quadrupole splitting by 0.02 mm/s.", "By Löwdin's projections, Sn's valence shell holds 1.35 s and 2.64 p electrons, of which the p orbital along the axis of Vzz holds 0.92 electrons, and the two across it 0.86 each on average. These counts move charge from anions to cations, so they compare only between sites with like neighbours, and to about 0.03 electron. In our tests an imbalance of under 0.2 electron followed the gradient poorly. In a few test crystals an s electron was worth about +3.6 mm/s of shift, and a p electron −0.4."]}, "run_times": {"this_property": ["r²SCAN single point with electric field gradients (11 atoms, 1,080 k-points): 11 s on 16 vCPUs (AMD EPYC).", "r²SCAN single point with electric field gradients (11 atoms, 540 k-points): 35 s on 4 vCPUs (Intel Xeon).", "r²SCAN single point (11 atoms, 540 k-points): 38 s on 4 vCPUs (AMD EPYC).", "Together these used 7.8 vCPU-minutes."]}}